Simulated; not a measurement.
{"formula": "Ni2PtAl3", "space_group": "P-3m1", "property": "plasma frequency and Fermi velocity", "method": {"name": "r²SCAN", "program": "The DFT code and BoltzTraP2 26.3.1", "known_error": "In our tests on 28 metals, its plasma frequencies missed the measured ones by 13% in the median and were mostly too high, most of all in the magnets Fe and FeSn, at 1.7 and 2.6 times the measured."}, "notes": ["BoltzTraP2 interpolated the bands from 2719 irreducible k-points. The sums over the Fermi surface are at 300 K, without spin–orbit coupling. The plasma frequency is Drude's, unscreened. All electrons are taken to have one mean free path λ, which isn't calculated. Correlations that make electrons heavier are left out."], "structure": {"cell": {"a": 4.153, "c": 10.204}, "sites": [["Ni", "1a", 0, 0, 0], ["Ni", "1b", 0, 0, 0.5], ["Ni", "2d", "1/3", "2/3", 0.1635], ["Pt", "2d", "1/3", "2/3", 0.6695], ["Al", "2c", 0, 0, 0.2399], ["Al", "2d", "1/3", "2/3", 0.4169], ["Al", "2d", "1/3", "2/3", 0.9242]], "relaxed_in": "r²SCAN", "starting_structure": "a calculated one from the Alexandria database"}, "values": {"plasma_frequency_eV": 6.58, "rms_fermi_velocity_1e5_m_per_s": 7.44, "resistivity_times_mean_free_path_1e-16_ohm_m2": 8.74, "lowest_plasma_frequency_eV": 6.4, "highest_plasma_frequency_eV": 6.66, "resistivity_times_mean_free_path_along_best_axis_1e-16_ohm_m2": 8.56, "resistivity_times_mean_free_path_along_worst_axis_1e-16_ohm_m2": 9.12}, "ground_state": {"method": "r²SCAN", "program": "dft", "energy_above_hull_meV_per_atom": 33, "magnetic_order": "none"}, "notes_on_the_results": {"notes": ["The plasma frequency is 6.66 eV in the ab plane and 6.40 along c, with a root mean square of 6.58. On their own k-mesh, these sums have 0.38 states per eV and atom at the Fermi level.", "The resistivity times λ is 8.56 × 10⁻¹⁶ Ω m² in the ab plane and 9.12 along c, with a harmonic mean of 8.74."]}, "run_times": {"this_property": ["r²SCAN single point with band energies, 11 runs (12 atoms, 400 k-points): from 8 s (bands at 68 k-points) to 23 s (bands at 1,103 k-points) on 16 vCPUs (AMD EPYC), summing to 2.5 min.", "BoltzTraP2, band interpolation and Boltzmann transport, 5 runs (12 atoms, 8 bands): from 10 s (68 irreducible k-points) to 67 s (2,719 irreducible k-points) on 4 vCPUs (AMD EPYC), summing to 2.0 min.", "Together these used 49 vCPU-minutes."]}}